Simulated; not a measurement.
{"formula": "La2NiAu3Sn4", "space_group": "P-4m2", "property": "Bader charges", "method": {"name": "r²SCAN, with Bader's analysis of the density", "program": "our DFT code", "known_error": "In our tests on over 100 crystals, our DFT code's and VASP's mean charges of an element differed by 0.01 e in the median, and by about 0.3 e at most, in perchlorates, where our DFT code's match a calculation with all the electrons."}, "notes": ["Sites are numbered by element in the order of the structure's list, and are given only where an element's atoms differ by 0.05 e or more.", "A Bader charge is not an oxidation state: in a salt it's usually smaller, and in an alloy it also counts how the atoms share the space.", "Our own script averages the atoms' charges, and gives any maximum of the density on a bond between two like atoms of a non-metal or metalloid to those atoms.", "Electrons between the atoms, as in an electride, count as an atom's unless the density has a maximum there.", "The values leave out spin–orbit coupling."], "structure": {"cell": {"a": 4.592, "c": 11.184}, "sites": [["La", "2g", 0, 0.5, 0.2298], ["Ni", "1a", 0, 0, 0], ["Au", "1b", 0.5, 0.5, 0], ["Au", "2g", 0, 0.5, 0.6432], ["Sn", "1c", 0.5, 0.5, 0.5], ["Sn", "1d", 0, 0, 0.5], ["Sn", "2g", 0, 0.5, 0.8807]], "relaxed_in": "r²SCAN", "starting_structure": "a calculated one from the Alexandria database"}, "values": {"mean_charges_e": {"La": 1.6, "Ni": -0.44, "Au": -1.16, "Sn": 0.18}, "charges_of_unlike_sites_e": {"Au1": -1.08, "Au2": -1.2, "Sn1": 0.28, "Sn2": 0.28, "Sn3": 0.08}, "mean_basin_volumes_Å3": {"La": 24.1, "Ni": 17.4, "Au": 26.3, "Sn": 22.8}}, "ground_state": {"method": "r²SCAN", "program": "our DFT code", "energy_above_hull_meV_per_atom": 55, "magnetic_order": "none"}, "run_times": {"this_property": ["Our DFT code, r²SCAN single point with Bader charges (10 atoms, 384 k-points): 56 s on 4 vCPUs (AMD EPYC)."]}}